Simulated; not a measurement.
{"formula": "TaNiAu", "space_group": "Imm2", "property": "electric field gradients and quadrupole couplings", "method": {"name": "r²SCAN", "program": "our DFT code", "known_error": "These runs use's own PAW data, which differ from the ground state's."}, "notes": ["The gradients are for atoms at rest. Vzz is the tensor's principal value of largest size. A coupling is the size of eQVzz/h, for the isotope's tabulated quadrupole moment Q (Stone, IAEA, INDC(NDS)-0833, 2021).", "Spin–orbit coupling is left out, which can move the gradients at and beside Ta and Au. In our tests it moved some heavy elements' by next to nothing, and Bi's in Bi₂Se₃ by over half."], "caution": "Some of these results are doubtful; see the notes after them.", "values": {"sites": {"Ta": {"Vzz_1e21_V_per_m2": -8.48, "asymmetry": 0.15, "isotope": "181Ta", "quadrupole_coupling_size_MHz": 650, "highest_NQR_line_MHz": 139}, "Ni": {"Vzz_1e21_V_per_m2": 1.82, "asymmetry": 0.9, "isotope": "61Ni", "quadrupole_coupling_size_MHz": 7.14, "highest_NQR_line_MHz": 4.02}, "Au": {"Vzz_1e21_V_per_m2": 6.23, "asymmetry": 0.49, "Vzz_axis": "along a (towards a neighbouring Au)", "isotope": "197Au", "quadrupole_coupling_size_MHz": 82.4, "highest_NQR_line_MHz": 42.8}}}, "structure": {"cell": {"a": 2.976, "b": 3.611, "c": 8.391}, "sites": [["Ta", "2a", 0, 0, 0], ["Ni", "2a", 0, 0, 0.3466], ["Au", "2a", 0, 0, 0.6801]], "relaxed_in": "r²SCAN", "starting_structure": "a calculated one from the Alexandria database"}, "ground_state": {"method": "r²SCAN", "program": "our DFT code", "energy_above_hull_meV_per_atom": 56, "magnetic_order": "none"}, "notes_on_the_results": {"notes": ["By Löwdin's projections in our DFT code, Au's d orbitals hold 9.48 electrons, and dxy + dx²−y² − (dxz + dyz)/2 − dz² is −0.07, with z along the axis of Vzz. These counts move charge from anions to cations, so they compare only between sites with like neighbours, and to about 0.03 electron. A positive imbalance makes Vzz more positive, but uneven p orbitals, which aren't counted, often outweigh it.", "The gradient at Au is less sure than the known error says. Those of linear gold(I) were 11 to 38% too small, and those of square-planar gold(III) up to 1.9 mm/s off, most of all where the measured one is near zero.", "The gradient at Ni is less sure than the known error says. In our repeats of gradients over 0.3 × 10²¹ V/m² that passed our other checks, our DFT code's and VASP's sizes differed by over a quarter at 17 of 48 sites of Ni, against 4% of the sites of most other elements.", "At Ta and Ni, a coarser mesh of k-points may change the gradient by up to a quarter, or by 0.04 × 10²¹ V/m² where it is small.", "Where the asymmetry is near 1, Vzz's sign and axis say little."]}, "run_times": {"this_property": ["Our DFT code, r²SCAN single point with electric field gradients (3 atoms, 24,000 k-points): 2.8 min on 4 vCPUs (Intel Xeon).", "Our DFT code, r²SCAN single point with electric field gradients on a coarser k-mesh as a check (3 atoms, 9,000 k-points): 65 s on 4 vCPUs (Intel Xeon).", "Our DFT code, r²SCAN single point (3 atoms, 4,608 k-points): 22 s on 4 vCPUs (AMD EPYC).", "Together these used 17 vCPU-minutes."]}}